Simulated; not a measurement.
{"formula": "SrCaS2", "space_group": "P4/nmm", "property": "lattice thermal conductivity", "of": {"temperature_K": 600}, "method": {"name": "the phonons' Boltzmann equation with three-phonon, four-phonon and isotope scattering, and wave-like tunnelling between branches, on forces from r²SCAN+rVV10", "program": "The DFT code, phono3py 4.13 and FourPhonon 1.3, with our own scripts for the force constants", "known_error": "In our test of r²SCAN near 300 K on 44 crystals that are bonded in three dimensions, it lay typically 13% above single crystals' measured values and 50% above polycrystals', and one in ten was off by a factor of 2."}, "notes": ["Sr and Ca are ordered here on sites with like surroundings, over which a real sample may mix them at random. The conductivity is the ordered model's. Scattering by disorder is left out, so the disordered alloy's may be several times lower, above all where it mixes unlike masses.", "The conductivity is a mean over directions, for the perfect lattice as it is at 0 K, whether or not that survives to this temperature.", "The force constants were fitted to the forces in 90 randomly displaced supercells, with Born charges found by perturbation theory with r²SCAN.", "The strongest bonds set the cubic forces' share, which says little of a loosely held atom.", "The carriers' medians are weighted by the heat that each mode carries, and that of the free path needn't be the product of the other two. These medians follow whichever modes still carry the heat, so more scattering can raise them.", "Branches are counted from the lowest at each wavevector.", "The phonons' mesh has 1,445 wavevectors, and a listed mode's share of the heat is that of all its equivalent wavevectors together. The modes nearest Γ also stand for the longer waves that the mesh misses, so their shares, and those of the lowest frequencies, depend on the mesh.", "Tunnelling between branches is in the conductivity, and is left out of the shares of the heat and of the medians.", "An element's sites are numbered in the order in which the structure lists them.", "Wavevectors q are in the reciprocal axes of the conventional cell.", "The remaining notes are on the crystal's structure and ground state.", "The gap in r²SCAN+rVV10 is typically 20 to 30% too narrow, by our tests."], "caution": "The crystal's structure or ground state is in some doubt; see the notes after the results.", "values": {"conductivity_W_per_m_K": 4.7, "conductivity_by_axis_W_per_m_K": {"a": 5.4, "b": 5.4, "c": 3.5}, "isotopically_pure_conductivity_W_per_m_K": 4.8, "conductivity_in_100_nm_grains_W_per_m_K": 3.2, "conductivity_by_axis_within_one_100_nm_grain_W_per_m_K": {"a": 3.8, "b": 3.8, "c": 2.1}, "frequency_below_which_heat_is_carried_in_100_nm_grains_cm-1": {"50%": 91, "90%": 155}, "percent_of_heat_by_the_lowest_three_branches_in_100_nm_grains": 52, "lattice_thermal_diffusivity_mm2_per_s": 2.9, "isochoric_heat_capacity_MJ_per_m3_K": 1.62, "heat_carriers": {"median_free_path_nm": 18, "median_speed_km_per_s": 2.9, "median_lifetime_ps": 6.2, "percent_of_heat_capacity_that_carries_half_the_heat": 2.0}, "frequency_below_which_heat_is_carried_cm-1": {"50%": 70, "90%": 140}, "percent_of_heat_by_frequency_cm-1": {"0 to 20": 15, "20 to 40": 16, "40 to 60": 12, "60 to 80": 13, "80 to 100": 15, "100 to 120": 11, "120 to 140": 8, "140 to 160": 4, "160 to 180": 2, "over 180": 4}, "percent_of_heat_by_branch": {"1": 34, "2": 17, "3": 14, "4": 6, "5": 6, "6": 5, "7 to 24": 18}, "modes_that_carry_the_most_heat": [{"branch": 1, "at": "q = (1/17, 0, 0)", "equivalent_wavevectors": 4, "frequency_cm-1": 15, "speed_km_per_s": 3.1, "lifetime_ps": 330, "percent_of_heat": 6.6}, {"branch": 1, "at": "q = (1/17, 1/17, 1/5)", "equivalent_wavevectors": 8, "frequency_cm-1": 27, "speed_km_per_s": 3.0, "lifetime_ps": 100, "percent_of_heat": 3.2}, {"branch": 1, "at": "q = (0, 0, 1/5)", "equivalent_wavevectors": 2, "frequency_cm-1": 18, "speed_km_per_s": 3.1, "lifetime_ps": 220, "percent_of_heat": 2.7}, {"branch": 2, "at": "q = (0, 0, 1/5)", "equivalent_wavevectors": 2, "frequency_cm-1": 18, "speed_km_per_s": 3.1, "lifetime_ps": 220, "percent_of_heat": 2.7}, {"branch": 2, "at": "q = (1/17, 1/17, 0)", "equivalent_wavevectors": 4, "frequency_cm-1": 20, "speed_km_per_s": 3.0, "lifetime_ps": 160, "percent_of_heat": 2.7}, {"branch": 1, "at": "q = (1/17, 1/17, 0)", "equivalent_wavevectors": 4, "frequency_cm-1": 20, "speed_km_per_s": 2.9, "lifetime_ps": 140, "percent_of_heat": 2.2}, {"branch": 1, "at": "q = (2/17, 1/17, 0)", "equivalent_wavevectors": 8, "frequency_cm-1": 32, "speed_km_per_s": 2.9, "lifetime_ps": 68, "percent_of_heat": 1.8}, {"branch": 3, "at": "q = (1/17, 0, 0)", "equivalent_wavevectors": 4, "frequency_cm-1": 27, "speed_km_per_s": 5.7, "lifetime_ps": 24, "percent_of_heat": 1.7}], "heat_capacity_weighted_anharmonic_linewidth_percent_of_frequency": 2.8, "that_linewidth_without_four_phonon_scattering_percent": 1.3, "cubic_forces_at_classical_thermal_displacements_percent_of_harmonic": 23, "four_phonon_percent_of_heat_carrying_phonons_scattering": 15, "tunnelling_percent_of_conductivity": 4}, "structure": {"origin_choice": 2, "cell": {"a": 4.149, "c": 11.676}, "sites": [["Sr", "2c", 0.25, 0.25, 0.1288], ["Ca", "2c", 0.25, 0.25, 0.6211], ["S", "2c", 0.25, 0.25, 0.3813], ["S", "2c", 0.25, 0.25, 0.8683]], "relaxed_in": "r²SCAN+rVV10", "starting_structure": "a calculated one from the Open Quantum Materials Database"}, "ground_state": {"method": "r²SCAN+rVV10", "program": "dft", "energy_above_hull_meV_per_atom": 23, "magnetic_order": "none"}, "notes_on_the_results": {"notes": ["The conductivity would be 25% higher without four-phonon scattering, and unchanged in the relaxation-time approximation.", "Our own correction for the longest sound waves, which phono3py's mesh samples poorly, gives 9% of the conductivity.", "The grains' walls are taken to scatter every phonon. The conductivity in grains includes 0.20 W/(m K) of tunnelling, which was calculated again with the walls' scattering added to the modes' widths. The values by axis within one grain include tunnelling.", "Tunnelling isn't calculated again for the mean values without four-phonon scattering and with one isotope of each element, but is held at 0.20 W/(m K).", "By the fitted force constants, the lowest optical mode at Γ is 71 cm⁻¹, moving the atoms mostly perpendicular to c, with 68% of its kinetic energy on Sr and 25% on S (20% on S2); and the lowest mode of the waves that double the cell, at Z, is 41 cm⁻¹, moving the atoms mostly perpendicular to c, with 70% of its kinetic energy on Sr and 26% on S (23% on S2). A mode can be low because its atoms are heavy, so these shares needn't show which atom is held most loosely.", "A separate calculation of its harmonic spectrum, by frozen waves, found no imaginary mode at its own wavevectors.", "The remaining notes are on the crystal's structure and ground state.", "Another structure of this formula, one from Alexandria in space group R-3m, lies 10 meV per atom below the crystal."]}, "run_times": {"this_property": ["Drawing of randomly displaced supercells: 2 s on 4 vCPUs (Intel Xeon).", "r²SCAN+rVV10 single point, 80 runs: from 4 s (32 atoms, 12 k-points) to 20 s (40 atoms, 18 k-points) on 16 vCPUs, summing to 13 min.", "r²SCAN+rVV10 single point, 14 runs (24 atoms, 12 k-points): 9 to 26 s each on 4 vCPUs, summing to 2.8 min.", "r²SCAN DFPT permittivity and Born charges with their ground state (8 atoms, 100 k-points, further k-points of its own for the field's response): 10 s on 16 vCPUs (Intel Xeon).", "phono3py and FourPhonon, phonon Boltzmann transport with three-phonon scattering and randomly sampled four-phonon processes, after a fit of force constants to given forces (8 atoms, 1,445 three-phonon q-points): 3.1 min on 16 vCPUs (Intel Xeon).", "Together these used 4.5 vCPU-hours."]}}